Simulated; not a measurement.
{"formula": "CaU(PO4)2", "space_group": "Pnma", "property": "refractive index and optical absorption", "method": {"name": "r²SCAN+U by independent particles, moved to HSE06's gap, without excitons, local fields, phonons or spin–orbit coupling", "program": "dft", "known_error": "We have no test on magnets, and in our tests on 54 other crystals with direct gaps over 1.2 eV, it missed the refractive index measured below the gap by 3% on average."}, "notes": ["In a magnet one shift for all transitions is crude, and those within an ion's own shell, which colour many such crystals, are missing. With uranium, spin–orbit coupling could lower the edge by anything from almost nothing to about 1.2 eV, and no value from this spectrum is corrected for that. If p, d or f levels of uranium form a band edge, spin–orbit coupling mixes them, which can brighten a weak or forbidden transition, though not one that parity forbids, and can shrink the spread between polarisations. r²SCAN+U misplaces the f levels of uranium, so the transitions from or to them are unreliable.", "Spin–orbit coupling, which is left out, splits a partly filled f shell, and may change the gap and this spectrum markedly.", "The onsets share the error of HSE06's gap. We have no test on such magnets, and in our tests on four magnetic dioxides of actinides HSE06 missed the measured gap by 0.3 eV on average.", "The remaining notes are on the crystal's structure and ground state.", "The ground state's moments on uranium are the spins alone, without the orbital moments that spin–orbit coupling brings. The real moments on uranium, and their order, may be quite different, or they may vanish.", "In our tests on UO₂, CeO₂ and CeF₃, the gap in r²SCAN+U was about 1 to 3 eV too narrow (against the measured gaps in Chen and Kaltsoyannis, J. Phys. Chem. C 126, 11426, 2022; Lukens et al., Chemical Science, 2023; and Itoh et al., Journal of Luminescence, 2009).", "With spin–orbit coupling a gap in r²SCAN+U is usually too narrow, so it needn't be nearer the real one than the gap without.", "r²SCAN+U can choose the wrong magnetic order, or give one to a crystal that really has none."], "caution": "The crystal's structure or ground state is in some doubt; see the notes after the results.", "values": {"refractive_index_at_long_wavelengths": 1.76, "electronic_permittivity": 3.1, "refractive_index_at_589_nm": 1.78, "refractive_index_at_589_nm_by_polarisation": {"along a": 1.75, "along b": 1.77, "along c": 1.83}, "birefringence_at_long_wavelengths": 0.07, "birefringence_at_589_nm": 0.073, "abbe_number": 48, "onset_of_direct_absorption_at_1_per_μm_eV": 3.41, "onset_above_band_gap_eV": 0.16, "onset_of_direct_absorption_at_10_per_μm_eV": 6.28, "direct_absorption_at_589_nm_per_μm": 0, "efficiency_of_an_ideal_solar_cell_0.5_μm_thick_by_direct_absorption_percent": 1.1}, "structure": {"cell": {"a": 13.954, "b": 6.97, "c": 6.156}, "sites": [["Ca", "4c", 0.1193, 0.25, 0.1063], ["U", "4c", 0.3727, 0.25, 0.8713], ["P", "4c", 0.1287, 0.25, 0.6015], ["P", "4c", 0.3714, 0.25, 0.3711], ["O", "4c", 0.034, 0.25, 0.7302], ["O", "4c", 0.2099, 0.25, 0.7699], ["O", "4c", 0.2876, 0.25, 0.208], ["O", "4c", 0.4611, 0.25, 0.2254], ["O", "8d", 0.1329, 0.0733, 0.4512], ["O", "8d", 0.1295, 0.5775, 0.0285]], "relaxed_in": "r²SCAN+U (U = 1 eV on uranium)", "starting_structure": "a measured one from the Crystallography Open Database"}, "ground_state": {"method": "r²SCAN+U", "program": "dft", "energy_above_hull_meV_per_atom": 0, "magnetic_order": "ferromagnetic", "kind_of_order_is_decided_in_this_method": false}, "notes_on_the_results": {"notes": ["Every transition is moved up by 1.53 eV, which makes the least direct gap 3.27 eV, as in HSE06. The band gap in HSE06 is 3.24 eV, and without phonons nothing is absorbed between the two.", "The transition across r²SCAN+U's least direct gap, at Γ, is forbidden or nearly so: its Kane energy 2|p|²/m is under 0.01 eV. No transition at that point up to 3.0 eV higher has a mean Kane energy of 1 eV.", "Some polarisation reaches 1 per μm at 3.35 eV, and at 3.76 eV all of them do, a spread of 0.41 eV. By axis, it is first reached at 3.35 eV along a, 3.56 eV along b and 3.76 eV along c. In between, the strongest absorption falls back to 0.51 per μm, at 3.71 eV.", "Up to 10 eV, the mean ε₂, smoothed by 0.1 eV, has a peak of 1.8 at 6.7 eV.", "The remaining notes are on the crystal's structure and ground state.", "Learned potentials relaxed some other structures of this formula and put them higher, and DFT didn't calculate them, so one may still be lower.", "The magnetic order is undecided, since the lowest states are too close to rank with confidence.", "The ground state's band edges weren't searched for again with spin–orbit coupling, so its gap with that may be too wide."]}, "run_times": {"this_property": ["HSE06 single point with band energies, 2 runs (48 atoms, 18 k-points, bands at 6 k-points, spin-polarised): 12 to 13 min each on 32 vCPUs.", "PBEsol+U single point, 2 runs (48 atoms, 8 k-points, spin-polarised): 42 to 86 s each on 4 vCPUs (AMD EPYC).", "PBEsol+U search for the lowest filling of the orbitals (48 atoms, 8 k-points, spin-polarised, light settings): 5.1 min on 4 vCPUs (AMD EPYC).", "r²SCAN+U single point with independent-particle optics, 2 runs (48 atoms, 64 k-points, spin-polarised): 3.5 min (1 k-point for the optics, 134 empty bands) and 46 min (201 empty bands, k·p interpolation between the k-points) on 16 vCPUs (AMD EPYC).", "Together these used 27 vCPU-hours."]}}